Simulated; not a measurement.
{"formula": "Rb3MnH5", "space_group": "I4/mcm", "property": "surface energy and band edges", "of": {"face": "(1 0 1)", "terminations": ["H, with H at 0.24 Å and Rb at 1.20 Å beneath it as cut", "H, with Rb at 0.96 Å beneath it as cut"]}, "method": {"name": "r²SCAN on a slab", "program": "dft"}, "notes": ["The cut breaks 22.8 Rb–H (2.90 to 3.31 Å) bonds per nm², for the two new faces together.", "The slab's two sides differ, so its energy and stress are their means, and any pair of numbers is in the order of the terminations.", "The slab is bare and stoichiometric. A learned potential (PET-OMat) chose its cut.", "The remaining notes are on the crystal's structure and ground state.", "r²SCAN can choose the wrong magnetic order, or give one to a crystal that really has none."], "caution": "Some of these results are doubtful; see the notes after them.", "structure": {"cell": {"a": 7.91, "c": 12.045}, "sites": [["Rb", "4a", 0, 0, 0.25], ["Rb", "8h", 0.1814, 0.6814, 0], ["Mn", "4b", 0, 0.5, 0.25], ["H", "4c", 0, 0, 0], ["H", "16l", 0.125, 0.625, 0.3393]], "relaxed_in": "r²SCAN", "starting_structure": "a calculated one from the Materials Project", "slab": {"atoms": 54, "thickness_A": 19.8, "surface_cell": {"a": 7.91, "b": 8.22, "gamma": 118.8}}}, "values": {"mean_surface_energy_J_per_m2": null, "ionisation_energy_eV": null, "electron_affinity_eV": null}, "ground_state": {"method": "r²SCAN", "program": "dft", "energy_above_hull_meV_per_atom": 0, "magnetic_order": "antiferromagnetic"}, "notes_on_the_results": {"notes": ["As cut, the slab has an electric field inside, from a polar cut or from charge that passes between its sides, and it wasn't relaxed. Another termination of this face needn't have one. Such a field tilts a slab's levels, and makes its energy depend on its thickness. So its figures are unreliable, and none is given as a value.", "The remaining notes are on the crystal's structure and ground state.", "Without a U, the gap in r²SCAN of a compound with moments on an open d shell can be several times too narrow."], "on_the_method": {"known_error": "None applies, since it gives no value."}}, "run_times": {"this_property": ["The learned potential PET-OMat, first guess at the structure, which DFT may not use (18 atoms): 9 s on 4 vCPUs (AMD EPYC).", "The learned potential PET-OMat, screening and relaxations of candidate slabs, 3 runs (at most 96 atoms): from 88 s (1 face) to 7.7 min (12 faces) on 16 vCPUs (AMD EPYC), summing to 12 min.", "r²SCAN relaxation in a fixed cell, 10 runs (spin-polarised, cell with vacuum): from 28 s (36 atoms, 4 k-points, 4 steps) to 2.8 min (108 atoms, 4 k-points, 4 steps) on 16 vCPUs, summing to 12 min.", "r²SCAN single point, 25 runs (spin-polarised): from 18 s (54 atoms, 2 k-points, cell with vacuum) to 19 min (108 atoms, 28 k-points, cell with vacuum) on 16 vCPUs, summing to 57 min.", "r²SCAN single point, 2 runs (18 atoms, spin-polarised): 26 s (36 k-points) and 31 s (45 k-points) on 4 vCPUs (Intel Xeon).", "r²SCAN single point with band energies, 5 runs (spin-polarised, cell with vacuum): from 61 s (54 atoms, 9 k-points, bands at 13 k-points) to 8.6 min (108 atoms, 6 k-points, bands at 17 k-points) on 16 vCPUs, summing to 18 min.", "r²SCAN single point with band energies (18 atoms, 3×3×3 k-mesh, bands at 1 k-point, spin-polarised): 15 s on 4 vCPUs (Intel Xeon).", "HSE06 single point, 6 runs (spin-polarised): from 26 s (18 atoms, 3×3×3 k-mesh) to 3.5 min (72 atoms, 2 k-points, cell with vacuum) on 16 vCPUs (Intel Xeon), summing to 9.8 min.", "Together these used 29 vCPU-hours.", "These runs were for 7 cuts of its faces together."]}}